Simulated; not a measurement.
{"formula": "LaMgIn3", "space_group": "I-4m2", "property": "relaxed structure and formation energy", "method": {"name": "r²SCAN", "program": "dft", "known_error": "On alloys and other crystals with few anions or none in our tests, it missed measured formation enthalpies by 0.05 eV per atom and volumes by 1.5% on average. Its competing phases and elements may have used any of our builds. Put on one zero, their energies agreed within 0.13 meV per atom in nine of ten, but about one magnetic run in fifty ended in another state."}, "notes": ["A learned potential took the relaxation's first steps, and DFT finished it. No distortion of lower symmetry was looked for, except any that an order of spins or orbitals brings, so the crystal may be unstable against one.", "The hull is built from a list of measured and predicted phases of these elements, in the same method. Most of those were relaxed by a learned potential and then loosely by DFT, which in a few left the potential's cell as it was.", "The states at the Fermi level are averaged over about 0.1 eV.", "A label such as In1 counts that element's sites, in the structure's order.", "The formation energy is relative to double hcp La, hcp Mg and tetragonal In.", "Our list of phases has no other structure of this formula, so none was compared."], "structure": {"cell": {"a": 4.619, "c": 12.535}, "sites": [["La", "2a", 0, 0, 0], ["Mg", "2c", 0, 0.5, 0.25], ["In", "2d", 0, 0.5, 0.75], ["In", "4e", 0, 0, 0.3902]], "relaxed_in": "r²SCAN", "before_relaxation": {"source": "a calculated one from the Open Quantum Materials Database", "space_group": "I-4m2", "cell": {"a": 4.603, "c": 12.667}, "sites": [["La", "2a", 0, 0, 0], ["Mg", "2c", 0, 0.5, 0.25], ["In", "2d", 0, 0.5, 0.75], ["In", "4e", 0, 0, 0.3907]]}}, "values": {"formation_energy_eV_per_atom": -0.458, "energy_above_hull_meV_per_atom": 36, "cohesive_energy_eV_per_atom": 3.03, "band_gap_eV": 0.0, "states_at_fermi_level_per_eV_per_atom": 0.59, "unenhanced_sommerfeld_coefficient_mJ_per_K2_per_mol_of_atoms": 1.39, "density_g_per_cm3": 6.3, "volume_Å3_per_atom": 26.74, "magnetic_order": "none", "dimensions_of_bonding": 3, "is_polar": false, "nearest_neighbours_Å": {"In–In": 2.75, "Mg–In": 2.9, "La–In": 3.54}, "neighbours": {"La": "12 In (8 at 3.54 and 4 at 3.89 Å) and 4 Mg at 3.89 Å", "Mg": "8 In (4 at 2.90 and 4 at 3.27 Å) and 4 La at 3.89 Å [distorted cuboctahedron]", "In1": "4 In at 2.90 Å, 4 Mg at 3.27 Å and 4 La at 3.89 Å [distorted cuboctahedron]", "In2": "3 In (1 at 2.75 and 2 at 2.90 Å), 2 Mg at 2.90 Å and 4 La at 3.54 Å"}, "lowest_mixture_of_other_formulas": [{"formula": "LaIn3", "space_group": "P6_3/mmc", "share_of_atoms": 0.6, "formation_energy_eV_per_atom": -0.598, "structure_is_by_analogy": true}, {"formula": "LaMg2In2", "space_group": "I4/mmm", "share_of_atoms": 0.25, "formation_energy_eV_per_atom": -0.46, "structure_is_from": "OQMD"}, {"formula": "Mg2In", "space_group": "P-62m", "share_of_atoms": 0.15, "formation_energy_eV_per_atom": -0.13, "structure_is_from": "the Materials Project"}], "energy_above_that_mixture_meV_per_atom": 36}, "notes_on_the_results": {"notes": ["No lower state came from starting with parallel or opposed spins."]}, "run_times": {"relaxation_and_ground_state": ["The learned potential PET-MAD, first guess at the structure, which DFT may not use (5 atoms): 20 s on 4 vCPUs (Intel Xeon).", "r²SCAN single point, 9 runs: from 7 s (5 atoms, 256 k-points, light settings) to 18 s (10 atoms, 128 k-points, spin-polarised, light settings) on 4 vCPUs, summing to 1.9 min.", "r²SCAN single point (10 atoms, 144 k-points, spin-polarised, light settings): 10 s on 16 vCPUs (AMD EPYC).", "r²SCAN relaxation (5 atoms, 288 k-points, 5 steps): 30 s on 4 vCPUs (Intel Xeon).", "r²SCAN relaxation (5 atoms, 800 k-points, 4 steps): 8 s on 16 vCPUs (AMD EPYC).", "r²SCAN single point with band energies (5 atoms, 400 k-points, bands at 153 k-points): 31 s on 4 vCPUs (Intel Xeon).", "Together these used 18 vCPU-minutes."]}}